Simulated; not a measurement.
{"formula": "RbLi2Be2F7", "space_group": "P2_1/c", "property": "band gap", "method": {"name": "HSE06, without phonons or spin–orbit coupling, but for the values that name the coupling", "program": "dft"}, "notes": ["HSE06's band edges were sought on its k-mesh, at points where the ground state's bands lie at or near their edges, and where its own levels pointed to a narrower gap. So a place that symmetry doesn't fix is usually taken from those bands, and is only rough.", "Coordinates of k are in the reciprocal axes of the conventional cell."], "structure": {"cell": {"a": 12.227, "b": 4.906, "c": 9.965, "beta": 90.7}, "sites": [["Rb", "4e", 0.2495, 0.2351, 0.1423], ["Li", "4e", -0.0002, 0.196, 0.3447], ["Li", "4e", 0.498, 0.2114, 0.3537], ["Be", "4e", 0.1291, 0.6946, 0.4083], ["Be", "4e", 0.3638, 0.7361, 0.3945], ["F", "4e", 0.0351, 0.6696, 0.8262], ["F", "4e", 0.1242, 0.727, 0.0567], ["F", "4e", 0.1236, 0.1156, 0.8905], ["F", "4e", 0.2412, 0.6998, 0.8489], ["F", "4e", 0.3799, 0.0728, 0.8902], ["F", "4e", 0.3847, 0.6511, 0.0353], ["F", "4e", 0.4383, 0.6159, 0.7926]], "relaxed_in": "r²SCAN", "starting_structure": "a calculated one from the Materials Project"}, "values": {"band_gap_eV": 9.71, "gap_type": "indirect", "valence_top_at": "near k = (0, 0.43, 0)", "conduction_bottom_at": "Γ", "least_direct_gap_eV": 9.77, "least_direct_gap_at": "Γ", "band_gap_with_spin_orbit_eV": 9.71}, "ground_state": {"method": "r²SCAN", "program": "dft", "energy_above_hull_meV_per_atom": 0, "band_gap_eV": 8.31, "magnetic_order": "none"}, "notes_on_the_results": {"notes": ["Spin–orbit coupling doesn't change the gap in r²SCAN on this structure, and so is taken not to change HSE06's."], "on_the_method": {"known_error": "In our tests on 19 halides to which it gave over 6 eV, HSE06 was 2 eV narrower than the measured gap on average."}}, "run_times": {"this_property": ["HSE06 single point with band energies (48 atoms, 8 k-points, bands at 5 k-points): 45 s on 16 vCPUs (Intel Xeon).", "r²SCAN+SOC single point with band energies (48 atoms, 16 k-points, with a search for the band edges over many further k-points): 35 s on 16 vCPUs (AMD EPYC).", "Together these used 21 vCPU-minutes.", "Of these, the runs added for a study of the band edges with spin–orbit coupling (methods run: r²SCAN+SOC) used 9.3 vCPU-minutes.", "A calculation may also rest on runs that weren't added for it."]}}